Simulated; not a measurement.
{"formula": "Mg2ZrPt9", "space_group": "P4/mmm", "property": "orbital make-up of the electronic states", "method": {"name": "r²SCAN, with Löwdin's projections of the states", "program": "our DFT code", "known_error": "In our tests on 61 crystals, our DFT code and VASP agreed within 0.05 eV on a centre and 1 point on a share nine times in ten, but another choice of orbitals often changes a share by 10 to 60% of itself, and typically moves a centre by 0.1 eV, or by 0.3 for an early metal's d and 0.7 for a metal's p."}, "notes": ["Our DFT code projects the states on free atoms' orbitals, made orthogonal by Löwdin's method, and our own script averages over energy, so counts and shares are approximate.", "A shell's centre is the mean energy of the middle 80% of its filled states, over all its element's atoms, and its marks are the means around their 10% and 90% points. Its count includes its share of the bonds, so a formally empty shell has one too.", "Energies are from the Fermi level, and states are counted down to −12 eV, or −17 for Zr 4d. A shell may have gaps between its marks, so its centre is a mean and needn't be a level. Weight in a distant band can pull a mark far out, and the centre too.", "Densities of states are of both spins, and are converged to about 5%, except beside narrow peaks and in dips. Those at the Fermi level are averaged over about 0.1 eV, so beside a steep edge they take in its tail.", "The rest of the states lies in shells that aren't named, such as most elements' outer s, or in no orbital, as between the atoms. Most metals' empty p shells aren't projected on, so their neighbours' counts and shares take in part of that weight.", "These states are calculated without spin–orbit coupling, which would split Pt 5d."], "values": {"filled_shells": {"Zr 4d": {"electrons_per_atom": 3.0, "centre_eV": -3.66, "lower_mark_eV": -6.3, "upper_mark_eV": -0.7}, "Pt 5d": {"electrons_per_atom": 9.0, "centre_eV": -3.37, "lower_mark_eV": -5.7, "upper_mark_eV": -1.1}}, "states_at_the_fermi_level_per_eV_per_atom": 0.73, "mean_states_per_eV_per_atom_in_ranges_from_the_fermi_level": {"−1.5 to 0 eV": 0.81, "−0.3 to 0 eV": 0.75, "0 to 0.3 eV": 0.66, "0 to 1.5 eV": 0.24}, "shares_at_the_fermi_level_percent": {"Pt 5d": 81, "Zr 4d": 3, "the rest": 16}, "states_at_the_fermi_level_per_eV_per_atom_of_its_element": {"Zr 4d": 0.28, "Pt 5d": 0.79}}, "structure": {"cell": {"a": 3.967, "c": 11.834}, "sites": [["Mg", "2g", 0, 0, 0.3382], ["Zr", "1a", 0, 0, 0], ["Pt", "1c", 0.5, 0.5, 0], ["Pt", "2e", 0, 0.5, 0.5], ["Pt", "2h", 0.5, 0.5, 0.3351], ["Pt", "4i", 0, 0.5, 0.17]], "relaxed_in": "r²SCAN", "starting_structure": "a calculated one from the Alexandria database"}, "ground_state": {"method": "r²SCAN", "program": "our DFT code", "energy_above_hull_meV_per_atom": 7, "magnetic_order": "none"}, "notes_on_the_results": {"notes": ["Within 1.5 eV of the Fermi level the density of states, per eV and atom and averaged over about 0.1 eV, is highest (1.32) at the lower end of that range. Within 1.5 eV of the Fermi level it is lowest (0.048) at +0.80 eV."]}, "run_times": {"this_property": ["Our DFT code, r²SCAN single point with density of states (12 atoms, 243 k-points, 1,734-point k-mesh for the density of states): 23 s on 16 vCPUs (AMD EPYC)."]}}